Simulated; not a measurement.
{"formula": "HfZrO4", "space_group": "Cmmm", "property": "a dopant's or impurity's charge states, levels and formation energy", "of": {"defect": "Mg on Zr's site"}, "series": ["Guests on Zr's site in HfZrO4 (Cmmm)", "Mg on Zr's site in different crystals"], "results": {"r²SCAN": {"method": {"name": "r²SCAN supercell at one k-point, searched from several starting structures in PBEsol, corrected for its size, and set against HSE06's band edges, with the energies of the states that are stable or nearly so from a larger supercell of 144 atoms", "program": "VASP 6.6.1 for the supercells and the alignment of the band edges, and our DFT code for the host's permittivities, gap in HSE06 and competing phases, with our own scripts for the search, the relaxations and the size correction", "known_error": "As it's run here, against 16 measured levels of s and p elements on a site (12 in Si or Ge), this method was 0.09 eV off on average, or 7% of the gap (34% at worst), where guessing mid-gap is 31% off. That passed our mark. It gave no value for 2 more. The tests of the method as it's run here weren't blind: the calculation, and our rules for which values count, were refined after results on those cases had been seen, though nothing was fitted to them. Localised holes have come out as much as 0.8 eV too deep, which for Zn in Ga₂O₃ was 108% of the measured depth. Formation energies were checked only for 8 interstitial 3d metals in Si, and were 0.43 eV (16%) from measured ones on average, and mostly too low.", "formation_energies": "They are VASP's, all raised by 0.09 eV, which is our DFT code's difference from it on single points at a charge of −2, each with its own elements. That is because VASP's PAW files here are lighter."}, "values": {"host_band_gap_in_HSE06_eV": 5.3, "stable_charges": null, "transition_levels": [{"charges": "+1/0", "above_valence_band_eV": null, "below_conduction_band_eV": null}, {"charges": "0/-1", "above_valence_band_eV": null, "below_conduction_band_eV": null}, {"charges": "-1/-2", "rests_on": "the carrier's orbital in the distorted cell without it, which avoids self-interaction", "above_valence_band_eV": 0.92, "below_conduction_band_eV": 4.38, "kind": "hole localised at the defect"}], "formation_energy_with_fermi_level_at_valence_band_top_eV": {"+1": 3.13, "0": null, "-1": 4.15, "-2": 5.07}, "formation_energy_with_fermi_level_in_mid_gap_eV": -0.23, "growth_for_these_energies": {"favours_the_defect": "most", "chemical_potentials_from_elements_at_0_K_eV": {"Mg": -4.85, "Zr": -9.04}, "in_equilibrium_with": ["the phases into which the crystal would decompose, in its place", "O₂ gas at 1000 K and 1 bar", "solid MgO from the Materials Project", "solid ZrO₂ from the Materials Project"]}, "unpaired_electrons": {"+1": 1, "0": 0, "-1": 1, "-2": 0}, "capture_of_a_carrier": {"charge_before": -1, "captures": "electron", "zero_phonon_line_eV": 4.38, "relaxation_energy_eV": 1.42, "mean_phonon_energy_meV": 50, "huang_rhys_factor": 28.3, "classical_barrier_to_nonradiative_capture_eV": 1.54, "emission_peak_if_radiative_eV": 2.96, "emission_width_at_300_K_eV": 0.73}}, "bader_charges": {"method": "Bader's partition of r²SCAN's density in our DFT code, on VASP's structures and spins, in units of e. They are usually much smaller than formal charges.", "by_the_cell's_charge": {"+1": {"guest": 1.77, "atom_that_it_replaces": 2.72, "nearest_neighbours": [{"element": "O", "count": 6, "mean_charge": -1.1, "in_the_perfect_crystal": -1.36}]}, "−2": {"guest": 1.77, "atom_that_it_replaces": 2.72, "nearest_neighbours": [{"element": "O", "count": 6, "mean_charge": -1.39, "in_the_perfect_crystal": -1.36}]}}}, "second_code": {"method": "Our DFT code repeated the stable states in r²SCAN as single points on VASP's structures and spins, with its own PAW files and its own energies of the elements. It then searched each for a lower electronic state, with the spin free and the atoms held. The structures, the band edges, any change in a larger supercell and any hydrogen-like estimate are taken from the first calculation, so those aren't checked. For a localised carrier only the closed shell at its structure was repeated, since its energy is taken from that.", "levels_above_valence_band": {"(−1/−2)": {"VASP_eV": 0.92, "dft_eV": 0.94, "difference_as_percent_of_the_gap": 0.3}}, "formation_energy_from_the_elements_in_mid_gap": {"VASP_eV": 3.88, "dft_eV": 3.97, "difference_as_percent": 2.3}, "search_by_charge": {"+1": "It found no state more than 0.05 eV lower.", "−2": "It found no state more than 0.05 eV lower."}}}, "HSE06": {"method": {"name": "HSE06 supercell at one k-point, with the atoms relaxed from where r²SCAN left them after a search in PBEsol, and corrected for its size, with r²SCAN's changes of energy in a larger supercell of 144 atoms", "program": "Our DFT code, after the semilocal runs in VASP 6.6.1, with our own scripts for the search, the relaxations and the size correction", "known_error": "As it's run here, against 18 measured levels of s and p elements on a site (13 in Si or Ge), this method was 0.08 eV off on average, or 9% of the gap (36% at worst), and mostly too high, where guessing mid-gap is 32% off. That passed our mark. The tests of the method as it's run here weren't blind: the calculation, and our rules for which values count, were refined after results on those cases had been seen, though nothing was fitted to them. It usually binds a localised hole less deeply than the study in r²SCAN does."}, "values": {"host_band_gap_eV": 5.36, "stable_charges": null, "transition_levels": [{"charges": "+2/+1", "above_valence_band_eV": 0.39, "below_conduction_band_eV": 4.97}, {"charges": "+1/-2", "above_valence_band_eV": null, "below_conduction_band_eV": null}]}}, "DD-RSH-CAM": {"method": {"name": "DD-RSH-CAM supercell at one k-point, with the atoms relaxed from where r²SCAN left them after a search in PBEsol, and corrected for its size, with r²SCAN's changes of energy in a larger supercell of 144 atoms", "program": "Our DFT code, after the semilocal runs in VASP 6.6.1, with our own scripts for the search, the relaxations and the size correction", "known_error": "As it's run here, against 16 measured levels of s and p elements on a site (13 in Si or Ge), this method was 0.10 eV off on average, or 10% of the gap (42% at worst), and mostly too high, where guessing mid-gap is 31% off. That passed our mark. It gave no value for 2 more. The tests of the method as it's run here weren't blind: the calculation, and our rules for which values count, were refined after results on those cases had been seen, though nothing was fitted to them. Localised holes have come out over 1 eV too deep, which for Li in MgO is over 150% of the measured depth."}, "values": {"host_band_gap_eV": 6.52, "stable_charges": null, "transition_levels": [{"charges": "+2/+1", "above_valence_band_eV": 1.16, "below_conduction_band_eV": 5.36}, {"charges": "+1/-1", "above_valence_band_eV": null, "below_conduction_band_eV": null}, {"charges": "-1/-2", "above_valence_band_eV": 1.73, "below_conduction_band_eV": 4.79}], "capture_of_a_carrier": {"charge_before": -1, "captures": "electron", "zero_phonon_line_eV": 4.79, "relaxation_energy_eV": 1.76, "mean_phonon_energy_meV": 49, "huang_rhys_factor": 35.8, "classical_barrier_to_nonradiative_capture_eV": 1.29, "emission_peak_if_radiative_eV": 3.02, "emission_width_at_300_K_eV": 0.81}}}}, "agreement": "This defect has no settled list of stable charges in r²SCAN, HSE06 or DD-RSH-CAM, so the functionals aren't compared on those, or on whether it has donor or acceptor levels. Of the levels that can be compared, (+2/+1) differs most: HSE06 and DD-RSH-CAM put it 7% and 18% of the way up their gaps, and differ by 11% of the gap. Levels that aren't settled in r²SCAN, HSE06 and DD-RSH-CAM are left out of this comparison, and may differ more. These results aren't independent: the hybrids start from r²SCAN's structures and spins, or from each other's, and try no other charge, and r²SCAN takes HSE06's band edges.", "formation_energy_from_the_elements_in_mid_gap": {"about": "The guest comes from its element at 0 K, and any atom that it replaces returns to its own, so no compound limits their chemical potentials. The Fermi level is in the middle of HSE06's gap, and each method has its own lowest charge there. The elements have r²SCAN's structures and magnetic orders in each method, but for weak moments and moves worth under 0.05 eV, and any change that r²SCAN found in a larger supercell is added in each. Unless it's noted otherwise, the r²SCAN and rev-vdW-DF2 values are VASP's, shifted by our DFT code's difference from it on single points in r²SCAN. The HSE06 value comes from the same code and supercells as its levels, with no dispersion forces. The rev-vdW-DF2 value comes from single points in VASP on r²SCAN's structures and spins, at each charge within 0.5 eV of the lowest in r²SCAN. HSE06's and rev-vdW-DF2's formation energies haven't been checked against measurements. HSE06's value rests on elemental Zr, and a hybrid is poorly suited to a metal with partly filled d bands.", "r²SCAN": {"program": "VASP, shifted towards our DFT code", "charge": -2, "energy_eV": 3.97}, "HSE06": {"program": "our DFT code", "charge": -2, "energy_eV": 4.17, "by_charge_with_fermi_level_at_valence_band_top_eV": {"−2": 9.53}}, "rev-vdW-DF2": {"program": "VASP, shifted towards our DFT code", "charge": -2, "energy_eV": 3.53}, "agreement": {"on_the_sign": "they agree", "spread_eV": 0.64, "spread_as_percent_of_the_mean_size": 16}}, "explaining_quantities": {"about": "These are for the first supercell, and the charges that came out stable, except those whose energy is only an estimate. Each functional relaxes from the last one's structure, and stops once it's predicted to gain under 8 meV more (16 in r²SCAN, after its first step), so distances may be a few hundredths of an Å off its own minimum, or still the last one's. One k-point can split bonds that should be equal, by as much as 6% for a soft centre in a narrow gap, and so a splitting of that size doesn't show a real distortion. A guest's move off its site may be false too. Orbitals are Kohn–Sham ones at the supercell's one k-point, which misses the band edges, and count from that functional's own valence-band top with no correction for the cell's charge, so they aren't transition levels. The nearest atoms needn't all be bonded.", "host_band_edges_on_r²SCAN's_structure_with_the_mean_potentials_aligned": {"r²SCAN": {"valence_band_top_eV": 0.0, "conduction_band_bottom_eV": 4.17}, "HSE06": {"valence_band_top_eV": -0.7, "conduction_band_bottom_eV": 4.59}}, "host_static_permittivity_in_r²SCAN_principal_values": [27.3, 30.3, 32.2], "r²SCAN": {"moments_and_shares": "within VASP's atomic spheres", "nearest_atoms_of_the_replaced_atom_Å": {"O": [2.11, 2.11, 2.11, 2.11, 2.11, 2.11]}, "by_charge": {"+1": {"is_settled": false, "nearest_atoms_Å": {"O": [1.93, 1.99, 2.07, 2.09, 2.12, 2.21]}, "guest_off_its_site_Å": 0.34, "largest_move_of_a_host_atom_Å": 1.13, "the_cell's_moment_μB": 1, "moment_on_the_guest_μB": 0.0, "highest_filled_orbital": {"eV": -0.14, "percent_on_the_guest": 0}, "lowest_empty_orbital": {"eV": 0.31, "percent_on_the_guest": 0}}, "-1": {"is_settled": false, "nearest_atoms_Å": {"O": [2.1, 2.11, 2.12, 2.12, 2.14, 2.16]}, "guest_off_its_site_Å": 0.06, "largest_move_of_a_host_atom_Å": 0.15, "percent_of_the_trapped_carrier_on_the_guest": 0}, "-2": {"is_settled": false, "no_atom_moved_in_this_functional": true, "nearest_atoms_Å": {"O": [2.12, 2.13, 2.15, 2.15, 2.16, 2.16]}, "guest_off_its_site_Å": 0.01, "largest_move_of_a_host_atom_Å": 0.07, "the_cell's_moment_μB": 0, "highest_filled_orbital": {"eV": -0.08, "percent_on_the_guest": 0}, "lowest_empty_orbital": {"eV": 4.34, "percent_on_the_guest": 0}}}}, "HSE06": {"moments_and_shares": "Hirshfeld's and Voronoi's, in our DFT code", "nearest_atoms_of_the_replaced_atom_Å": {"O": [2.1, 2.1, 2.1, 2.1, 2.11, 2.11]}, "by_charge": {"+2": {"is_settled": false, "nearest_atoms_Å": {"O": [1.86, 1.97, 1.98, 2.01, 2.13, 2.31]}, "guest_off_its_site_Å": 0.51, "largest_move_of_a_host_atom_Å": 1.41, "the_cell's_moment_μB": 0, "highest_filled_orbital": {"eV": -0.13, "percent_on_the_guest": 0}, "lowest_empty_orbital": {"eV": 4.75, "percent_on_the_guest": 0}}, "+1": {"is_settled": false, "nearest_atoms_Å": {"O": [1.92, 1.97, 2.09, 2.11, 2.16, 2.26]}, "guest_off_its_site_Å": 0.4, "largest_move_of_a_host_atom_Å": 1.16, "the_cell's_moment_μB": 1, "moment_on_the_guest_μB": 0.01, "highest_filled_orbital": {"eV": -0.13, "percent_on_the_guest": 0}, "lowest_empty_orbital": {"eV": 2.04, "percent_on_the_guest": 1}}, "-2": {"is_settled": false, "nearest_atoms_Å": {"O": [2.12, 2.13, 2.15, 2.15, 2.15, 2.15]}, "guest_off_its_site_Å": 0.01, "largest_move_of_a_host_atom_Å": 0.07, "the_cell's_moment_μB": 0, "highest_filled_orbital": {"eV": -0.11, "percent_on_the_guest": 0}, "lowest_empty_orbital": {"eV": 5.48, "percent_on_the_guest": 0}}}}, "DD-RSH-CAM": {"moments_and_shares": "Hirshfeld's and Voronoi's, in our DFT code", "nearest_atoms_of_the_replaced_atom_Å": {"O": [2.09, 2.09, 2.09, 2.09, 2.11, 2.11]}, "by_charge": {"+2": {"is_settled": false, "nearest_atoms_Å": {"O": [1.86, 1.96, 1.99, 2.0, 2.14, 2.28]}, "guest_off_its_site_Å": 0.51, "largest_move_of_a_host_atom_Å": 1.44, "the_cell's_moment_μB": 0, "highest_filled_orbital": {"eV": -0.13, "percent_on_the_guest": 0}, "lowest_empty_orbital": {"eV": 6.2, "percent_on_the_guest": 0}}, "+1": {"is_settled": false, "nearest_atoms_Å": {"O": [1.9, 1.96, 2.1, 2.1, 2.18, 2.26]}, "guest_off_its_site_Å": 0.42, "largest_move_of_a_host_atom_Å": 1.22, "the_cell's_moment_μB": 1, "moment_on_the_guest_μB": 0.01, "highest_filled_orbital": {"eV": -0.13, "percent_on_the_guest": 0}, "lowest_empty_orbital": {"eV": 3.78, "percent_on_the_guest": 1}}, "-1": {"is_settled": false, "nearest_atoms_Å": {"O": [2.08, 2.13, 2.13, 2.13, 2.17, 2.17]}, "guest_off_its_site_Å": 0.1, "largest_move_of_a_host_atom_Å": 0.16, "the_cell's_moment_μB": 1, "moment_on_the_guest_μB": 0.01, "highest_filled_orbital": {"eV": -0.13, "percent_on_the_guest": 0}, "lowest_empty_orbital": {"eV": 3.81, "percent_on_the_guest": 1}}, "-2": {"is_settled": false, "nearest_atoms_Å": {"O": [2.14, 2.15, 2.15, 2.16, 2.16, 2.16]}, "guest_off_its_site_Å": 0.0, "largest_move_of_a_host_atom_Å": 0.06, "the_cell's_moment_μB": 0, "highest_filled_orbital": {"eV": -0.09, "percent_on_the_guest": 0}, "lowest_empty_orbital": {"eV": 6.66, "percent_on_the_guest": 0}}}}}, "structure": {"host": {"relaxed_in": "r²SCAN", "relaxed_by": "our DFT code", "cell": {"a": 6.855, "b": 6.871, "c": 3.238}, "sites": [["Hf", "2a", 0, 0, 0], ["Zr", "2c", 0.5, 0, 0.5], ["O", "4g", 0.3043, 0, 0], ["O", "4j", 0, 0.1935, 0.5]], "starting_structure": "a calculated one from the Materials Project"}, "defect_in_r²SCAN": {"supercell_vectors_Å": [[6.855, -6.871, 0.0], [-6.855, -6.871, 0.0], [0.0, 0.0, -9.715]], "the_16_nearest_atoms_from_the_guest_by_charge_Å": {"+1, not settled": [["O", -0.18, 1.91, -0.11], ["O", 1.22, -0.31, 1.53], ["O", -0.69, -1.75, -0.87], ["O", 1.2, -0.25, -1.69], ["O", -1.48, -0.27, 1.49], ["O", -1.38, -0.72, -1.57], ["Zr", -0.18, -0.31, 3.03], ["Zr", 0.01, -0.29, -3.42], ["O", 3.28, 1.05, -0.1], ["Hf", -0.18, 3.12, 1.5], ["Hf", 3.24, -0.28, 1.53], ["Hf", -0.18, 3.17, -1.69], ["O", -0.17, 1.81, 3.13], ["O", 3.3, -1.6, -0.1], ["O", -3.54, 1.04, -0.14], ["Hf", 3.28, -0.29, -1.7]], "-1, not settled": [["O", -1.32, 0.0, 1.64], ["O", 0.07, -2.11, -0.02], ["O", -1.31, 0.01, -1.67], ["O", 0.07, 2.12, -0.02], ["O", 1.42, 0.0, -1.6], ["O", 1.43, 0.0, 1.62], ["Zr", 0.07, 0.0, 3.12], ["Zr", -0.08, 0.0, -3.3], ["O", -3.39, -1.32, 0.0], ["O", -3.39, 1.33, 0.0], ["Hf", -3.31, 0.01, -1.62], ["Hf", -3.32, 0.01, 1.61], ["Hf", 0.06, -3.37, 1.58], ["Hf", 0.06, 3.37, 1.58], ["O", 3.49, -1.32, -0.03], ["O", 3.49, 1.33, -0.03]], "-2, not settled": [["O", 0.01, -2.12, 0.01], ["O", 0.0, 2.13, 0.0], ["O", -1.37, -0.01, -1.66], ["O", 1.37, 0.01, -1.65], ["O", -1.37, 0.0, 1.66], ["O", 1.38, 0.01, 1.67], ["Zr", 0.0, 0.01, -3.18], ["Zr", 0.0, 0.01, 3.18], ["O", -3.43, 1.34, 0.0], ["O", -3.44, -1.32, 0.01], ["O", 3.44, -1.32, 0.01], ["O", 3.44, 1.34, 0.0], ["Hf", 0.01, -3.37, -1.58], ["Hf", 0.0, -3.37, 1.59], ["Hf", -3.37, 0.0, -1.61], ["Hf", 0.01, 3.39, -1.59]]}}}, "notes": {"on all the methods": ["Charges from +2 to −2 were calculated, in a supercell of 72 atoms whose images lie 9.7 Å apart. There, at one mean-value k-point, away from Γ, VASP relaxed 54 defect structures with PBEsol, and then, with r²SCAN, the best at each charge that the defect held. A relaxation stops, often at its first step in the second functional, once it is predicted to gain under 4 meV more in the first or 8 meV in the second (16 after its first step), and that gain is counted. One that runs out of steps may have up to 50 meV left. The size correction (after Kumagai and Oba) uses a static permittivity of 27 to 32 by axis. Of the structures in PBEsol, 28 began from random distortions, at charges of +1, 0 and −2, and 24 of these came to no usable end. Where PBEsol left other forms near the best there, the lowest few were relaxed in r²SCAN too. That stage found no clearly lower state that is counted.", "Only the nearest neighbours are listed, so longer bonds may be left out.", "Every value leaves out spin–orbit coupling, which in r²SCAN hardly changes the host's gap.", "The host was relaxed with its symmetry kept. On a coarser k-mesh that both codes took, VASP's gap with the supercell's PAW files differs from our DFT code's in HSE06 by −0.014 eV (−0.3%), and in DD-RSH-CAM by −0.007 eV (−0.1%).", "DD-RSH-CAM's share of exact exchange comes from the electronic permittivity in r²SCAN, and wasn't made self-consistent. Fitted to the screening in the random-phase approximation on r²SCAN's bands, its inverse range is 1.44 Å⁻¹.", "The search can still miss a lower structure. In 91 settled defects of a random sample, twelve further random starting structures at each charge that they held lowered the least energy at some Fermi level by over 0.1 eV in 11, in r²SCAN's first supercell. The median of those falls was 0.4 eV (17% of the gap), and the largest 1.9 eV. Counting unstable charges too, 27 of 424 states fell by over 0.1 eV. This record's values include no such further random structures.", "To scale any error here, 0.1 eV is 1.9% of this crystal's gap in HSE06. The tests and other runs of ours that the methods' notes cite mostly used earlier builds of the programs."], "on r²SCAN": ["Aligned by the mean electrostatic potential, HSE06's valence-band top lies 0.70 eV below r²SCAN's, and its conduction-band bottom 0.42 eV above r²SCAN's, whose gap is 4.17 eV with the supercell's settings. Unless it is said below, a deep level stays put while those edges move, so its depth changes by that edge's shift.", "With r²SCAN, VASP also relaxed the states that are stable or nearly so in a larger supercell, of 144 atoms whose images lie 13.7 Å apart, and corrected them likewise. That changed their energies by 0.00 eV at +1, −0.06 eV at 0, +0.01 eV at −1 with the hole trapped and +0.01 eV at −2. The results include those changes, while the structures and the relaxation that follows a capture are the first cell's. Any other charge takes the change of the nearest one that was repeated without a trapped carrier. Counting from the valence-band top, the first cell alone gave (+1/−1) unsettled at 0.50 eV; (−1/−2) at 0.92 eV.", "The charges' crossing (+1/−2) lies 0.65 eV above the valence-band top. At the level (−1/−2) the hole is localised on a single O (one with 1 Hf, 1 Mg and 1 Zr neighbours). Its energy is taken from the orbital that it empties, in the distorted cell with that orbital filled, since r²SCAN would spread it out, and moves with the valence-band top from r²SCAN to HSE06.", "At a charge of −2, it has 6 O at 2.12 to 2.16 Å, where Zr had 6 O at 2.10 Å. At a charge of +1, with one unpaired electron and 60% of the atoms' spin on two O, it has 6 O at 1.93 to 2.21 Å, where Zr had 6 O at 2.10 Å, and lies 0.3 Å off the site, and one O atom has moved 1.1 Å off its site, and two O have formed a bond of 1.43 Å. At a charge of −1 the defect has the localised hole. 78% of its orbital is on one O. The O's bond to Hf, of 2.00 Å, lengthens by 0.18 Å, its bond to Zr, of 2.05 Å, lengthens by 0.22 Å, and its bond to Mg, of 2.15 Å, shortens by 0.02 Å.", "These energies put the crystal 53 meV per atom above its competing phases of other formulas, so it is taken as level with them, which narrows the chemical potentials' range or fixes them.", "At a charge of −1 the defect can capture an electron from the conduction-band bottom, which frees 4.38 eV. The atoms then move, by 3.3 amu^½ Å in mass-weighted distance, and give 1.42 eV to phonons, so the emission peaks at 2.96 eV. Of that relaxation, 0.41 eV is the correction for the cell's size, mostly for the ions' polarisation beyond it. The motion and its forces are only those within the cell. By the forces that set off that motion, the phonons' mean energy is 50 meV, and so the Huang–Rhys factor is 28. That makes the band 0.63 eV wide at half its height in the cold, and 0.73 eV at 300 K. The two states' parabolas cross 1.5 eV up, which is the classical barrier to capture without light. Any error in HSE06's gap passes into these energies. Stiff modes rule the phonons' mean energy, so the Huang–Rhys factor is a lower bound. The electron is taken from its band's edge, though by this method it first traps itself in this crystal, by 0.37 eV, which would lower the zero-phonon line by as much. In our tests of an earlier version of this method in GaN, emission peaks were 0.15 to 0.9 eV too low, or 4 to 26% of its gap.", "The closed shell at a charge of 0 came out unstable beside a stable open one, from whose structure it may not have been started. So a lower form or spin of it may have been missed, and its energy and levels aren't settled. By this method a hole also traps itself in the perfect crystal, by 0.34 eV, so no more than the rest of its depth binds it to the defect.", "These numbers aren't settled, and are only for information. The charges that came out stable are +1, −1 and −2. With the Fermi level at the valence-band top, the formation energy came out at 3.84 eV at a charge of 0. Counted from the valence-band top, the runs put the level (+1/−1) at 0.51 eV.", "O₂ is taken as no richer than at 1000 K and 1 bar, and all else is at 0 K. With the Fermi level less than 2.76 eV below the conduction-band bottom its energy is below zero, so it would form until it had pushed the Fermi level back. No growth is in equilibrium with so unstable a crystal. ", "Its structure at a charge of 0 isn't described here, and may differ by bonds that are broken or made. HSE06 often makes so wide a gap too narrow, by a few tenths of an eV or, in the widest, by over 2 eV, so levels may lie further from one edge or both than is given, and one just inside the true gap may be missed. The edges' error also passes into the formation energies of charged states, and of those with a shallow or localised carrier.", "The chemical potentials rest on energies at 0 K in r²SCAN, by our DFT code, of the elements, the host and any competing phases, each relaxed within its symmetry and searched for lower magnetic states in small cells. Those phases were picked from lists of known and predicted crystals by earlier calculations and learned potentials' estimates, so one may have been missed. Unmeasured cells that seem to be only the host with a little of the guest weren't counted.", "Between the charges +1 and −2 this Mg's Bader charge changes by only 0.01 e, so the carriers that make that difference probably lie mostly on the host's atoms."], "on HSE06": ["Our DFT code then relaxed the perfect cell and five of the defect's structures in HSE06, on the same lattice. The perfect cell's atoms moved by up to 0.01 Å, which gained 0.09 eV, and the defect's structures were given the same moves beforehand. The valence-band top and the gap of 5.36 eV are HSE06's by our DFT code for the crystal's own cell, whose atoms were relaxed likewise, but on a k-mesh and with its symmetry kept. That widened the gap by 0.06 eV.", "The study in r²SCAN has these doubts. The closed shell at a charge of 0 came out unstable beside a stable open one, from whose structure it may not have been started. So a lower form or spin of it may have been missed, and its energy and levels aren't settled. By this method a hole also traps itself in the perfect crystal, by 0.34 eV, so no more than the rest of its depth binds it to the defect. The hybrid started only from its structures, so a level beside a charge of 0 isn't settled here either.", "At each structure's end our DFT code searched for a lower electronic state, with the net spin free. The atoms were held in that search, so it can miss a state that is lower only once they have moved. For the states that count it found none more than 0.03 eV lower.", "With r²SCAN, VASP also relaxed the states that are stable or nearly so in a larger supercell, of 144 atoms whose images lie 13.7 Å apart, and corrected them likewise. That changed their energies by 0.00 eV at +1, −0.06 eV at 0, +0.01 eV at −1 and +0.01 eV at −2. HSE06 wasn't run in that cell, and its energies at those charges are given the same changes. Any other charge takes the change of the nearest one that was repeated without a trapped carrier. Where its own hole is spread and not trapped, that state takes the change of the one without it.", "As the Fermi level rises through the gap, the defect's charge seems to go from +2 to +1, then −2. (+2/+1) lies 0.39 eV above the valence-band top and 4.97 eV below the conduction-band bottom. (+1/−2) isn't settled, and came out 0.78 eV above the valence-band top and 4.58 eV below the conduction-band bottom. It takes more than one electron at once (negative U), and there the charge 0 lies 0.04 eV higher and −1 lies 0.11 eV higher.", "Counting from the valence-band top, the study from r²SCAN's energies, in HSE06's gap of 5.30 eV on r²SCAN's structure, has (+1/−1) unsettled at 0.51 eV; (−1/−2) at 0.92 eV. That study's energy at a charge of −1 isn't plain r²SCAN's, whose self-interaction tends to spread a carrier. The trapped hole's energy is taken from its orbital, as calculated in the same structure without that carrier. Not all of that study's levels are settled.", "At a charge of −2, it has 6 O at 2.12 to 2.15 Å, where Zr had 6 O at 2.10 Å. At a charge of +1, with one unpaired electron and 88% of the atoms' spin on two O, it has 6 O at 1.92 to 2.26 Å, where Zr had 6 O at 2.10 Å, and lies 0.4 Å off the site, and one O atom has moved 1.2 Å off its site, and two O have formed a bond of 1.31 Å. At a charge of +2, it has 5 O at 1.86 to 2.13 Å, where Zr had 6 O at 2.10 Å (of which 1 O is now 2.31 Å away), and lies 0.5 Å off the site, and one O atom has moved 1.4 Å off its site, and two O have formed a bond of 1.43 Å.", "The defect's own relaxation in HSE06 gained 1.32 eV at +2, 0.27 eV at +1, 0.03 eV at 0, 0.02 eV at −1 and 0.00 eV at −2. With self-interaction taken out, the study in r²SCAN traps a hole 0.92 eV from the valence-band top, at a charge of −1. Methods can differ by half an eV or more on such a carrier, even on one structure.", "The following capture's numbers are only for information, and aren't settled, since one of its two states isn't counted as stable. At a charge of +1 the defect can capture an electron from the conduction-band bottom, which frees 4.54 eV. The atoms then move, by 3.3 amu^½ Å in mass-weighted distance, and give 1.62 eV to phonons, so the emission peaks at 2.92 eV. Of that relaxation, 0.38 eV is the correction for the cell's size, mostly for the ions' polarisation beyond it. The motion and its forces are only those within the cell. By the forces that set off that motion, the phonons' mean energy is 101 meV, and so the Huang–Rhys factor is 16. That makes the band 0.95 eV wide at half its height in the cold, and 0.97 eV at 300 K. The two states' parabolas cross 1.3 eV up, which is the classical barrier to capture without light. Any error in HSE06's gap passes into these energies. This capture is at the level (+1/0), 0.82 eV above the valence-band top and 4.54 eV below the conduction-band bottom. That isn't among the levels above, since the state at a charge of 0 misses being stable by 0.04 eV where it comes nearest. In that state, it has 6 O at 1.97 to 2.19 Å, where Zr had 6 O at 2.10 Å, and lies 0.3 Å off the site, and one O atom has moved 1.1 Å off its site, and two O have formed a bond of 1.48 Å.", "HSE06 often makes so wide a gap too narrow, by a few tenths of an eV or, in the widest, by over 2 eV, so levels may lie further from one edge or both than is given, and one just inside the true gap may be missed.", "The search can miss holes that are trapped on separate anions, and the hybrid was given a further start for them only where its notes say so, on one choice of atoms. So a state with several holes may lie lower than any here, by some tenths of an eV or more, which would move or add levels on the valence band's side.", "At a charge of +2, some of the holes are in a bond between the host's own O atoms. In HSE06 the lowest such bond that we found in the perfect crystal, calculated likewise, has its own level (+2/0) 0.17 eV above the valence-band top. The perfect crystal wasn't tried with several such bonds, which may attract each other, so a level at which a second one forms may still be the host's.", "This Mg has no valence electron left to give once the defect's charge is −2, so at +2 the further holes are on the host's atoms."], "on DD-RSH-CAM": ["Our DFT code then relaxed the perfect cell and five of the defect's structures in DD-RSH-CAM, on the same lattice. The perfect cell's atoms moved by up to 0.02 Å, which gained 0.13 eV, and the defect's structures were given the same moves beforehand. The valence-band top and the gap of 6.52 eV are DD-RSH-CAM's by our DFT code for the crystal's own cell, whose atoms were relaxed likewise, but on a k-mesh and with its symmetry kept. That widened the gap by 0.09 eV. DD-RSH-CAM's share of exact exchange falls from 100% at short range to 22% at long range, which is the inverse of the crystal's electronic permittivity, and is half way between at 0.3 Å. Where a band edge is made of d levels whose shell isn't full, DD-RSH-CAM's gap can be far too wide: by 1 to 3 eV in the monoxides from MnO to NiO (Liu et al., 2020, J. Phys.: Condens. Matter 32, 015502). In our tests it is 0.7 eV too wide in TiO₂, whose shell is empty, and in LiCoO₂, whose cobalt has no moment, it is 6.5 eV where HSE06 gives 4.2.", "The study in r²SCAN has these doubts. The closed shell at a charge of 0 came out unstable beside a stable open one, from whose structure it may not have been started. So a lower form or spin of it may have been missed, and its energy and levels aren't settled. By this method a hole also traps itself in the perfect crystal, by 0.34 eV, so no more than the rest of its depth binds it to the defect. The hybrid started only from its structures, so a level beside a charge of 0 isn't settled here either.", "At each structure's end our DFT code searched for a lower electronic state, with the net spin free. The atoms were held in that search, so it can miss a state that is lower only once they have moved. For the states that count it found none more than 0.03 eV lower.", "With r²SCAN, VASP also relaxed the states that are stable or nearly so in a larger supercell, of 144 atoms whose images lie 13.7 Å apart, and corrected them likewise. That changed their energies by 0.00 eV at +1, −0.06 eV at 0, +0.01 eV at −1 and +0.01 eV at −2. DD-RSH-CAM wasn't run in that cell, and its energies at those charges are given the same changes. Any other charge takes the change of the nearest one that was repeated without a trapped carrier. Where its own hole is spread and not trapped, that state takes the change of the one without it.", "As the Fermi level rises through the gap, the defect's charge seems to go from +2 to +1, then −1, then −2. (+2/+1) lies 1.16 eV above the valence-band top and 5.36 eV below the conduction-band bottom. (+1/−1) isn't settled, and came out 1.54 eV above the valence-band top and 4.98 eV below the conduction-band bottom. It takes more than one electron at once (negative U), and there the charge 0 lies 0.17 eV higher. (−1/−2) lies 1.73 eV above the valence-band top and 4.79 eV below the conduction-band bottom.", "Counting from the valence-band top, the study from r²SCAN's energies, in HSE06's gap of 5.3 eV, has (+1/−1) unsettled at 0.51 eV; (−1/−2) at 0.92 eV. That puts (−1/−2) 4.38 eV below HSE06's conduction-band bottom. That study's energy at a charge of −1 isn't plain r²SCAN's, whose self-interaction tends to spread a carrier. The trapped hole's energy is taken from its orbital, as calculated in the same structure without that carrier. Not all of that study's levels are settled.", "At a charge of −2, it has 6 O at 2.15 Å, where Zr had 6 O at 2.09 Å. At a charge of −1, with one unpaired electron and 88% of the atoms' spin on one O, it has 6 O at 2.08 to 2.17 Å, where Zr had 6 O at 2.09 Å. At a charge of +1, with one unpaired electron and 92% of the atoms' spin on two O, it has 6 O at 1.90 to 2.26 Å, where Zr had 6 O at 2.09 Å, and lies 0.4 Å off the site, and one O atom has moved 1.2 Å off its site, and two O have formed a bond of 1.30 Å. At a charge of +2, it has 6 O at 1.86 to 2.28 Å, where Zr had 6 O at 2.09 Å, and lies 0.5 Å off the site, and one O atom has moved 1.4 Å off its site, and two O have formed a bond of 1.42 Å.", "The defect's own relaxation in DD-RSH-CAM gained 2.40 eV at +2, 0.42 eV at +1, 0.06 eV at 0, 0.04 eV at −1 and 0.01 eV at −2. With self-interaction taken out, the study in r²SCAN traps a hole 0.92 eV from the valence-band top, at a charge of −1. Methods can differ by half an eV or more on such a carrier, even on one structure.", "At a charge of −1 the defect can capture an electron from the conduction-band bottom, which frees 4.79 eV. The atoms then move, by 3.9 amu^½ Å in mass-weighted distance, and give 1.76 eV to phonons, so the emission peaks at 3.02 eV. Of that relaxation, 0.40 eV is the correction for the cell's size, mostly for the ions' polarisation beyond it. The motion and its forces are only those within the cell. By the forces that set off that motion, the phonons' mean energy is 49 meV, and so the Huang–Rhys factor is 36. That makes the band 0.69 eV wide at half its height in the cold, and 0.81 eV at 300 K. The two states' parabolas cross 1.3 eV up, which is the classical barrier to capture without light. Any error in DD-RSH-CAM's gap passes into these energies. Stiff modes rule the phonons' mean energy, so the Huang–Rhys factor is a lower bound. This hybrid's light, as it's calculated here, wasn't checked against measurement.", "The search can miss holes that are trapped on separate anions, and the hybrid was given a further start for them only where its notes say so, on one choice of atoms. So a state with several holes may lie lower than any here, by some tenths of an eV or more, which would move or add levels on the valence band's side.", "At a charge of +2, some of the holes are in a bond between the host's own O atoms. In DD-RSH-CAM the lowest such bond that we found in the perfect crystal, calculated likewise, has its own level (+2/0) 0.93 eV above the valence-band top. The perfect crystal wasn't tried with several such bonds, which may attract each other, so a level at which a second one forms may still be the host's.", "This Mg has no valence electron left to give once the defect's charge is −2, so at +2 the further holes are on the host's atoms."]}, "run_times": ["HSE06 single point, with a search for lower states, in our DFT code (72 atoms): 20 s on one H200.", "HSE06 relaxation, with a search for lower states, in our DFT code (72 atoms): 18 s on one H200.", "HSE06 band edges of the host in our DFT code (6 atoms): 9 s on 16 vCPUs (AMD EPYC).", "HSE06 relaxation of the host's own cell in our DFT code (6 atoms): 38 s on 8 vCPUs (Intel Xeon).", "HSE06 band edges of the host in our DFT code (6 atoms): 15 s on 8 vCPUs (AMD EPYC).", "HSE06 relaxation, with a search for lower states, in our DFT code, 5 runs (72 atoms): 461 to 5,889 s each on 8 vCPUs (AMD EPYC, Intel Xeon).", "DD-RSH-CAM single point, with a search for lower states, in our DFT code (72 atoms): 28 s on one H200.", "DD-RSH-CAM relaxation, with a search for lower states, in our DFT code (72 atoms): 21 s on one H200.", "DD-RSH-CAM band edges of the host in our DFT code (6 atoms): 15 s on 16 vCPUs (AMD EPYC).", "DD-RSH-CAM relaxation of the host's own cell in our DFT code (6 atoms): 37 s on 8 vCPUs (AMD EPYC).", "DD-RSH-CAM band edges of the host in our DFT code (6 atoms): 45 s on 8 vCPUs (Intel Xeon).", "DD-RSH-CAM relaxation, with a search for lower states, in our DFT code, 5 runs (72 atoms): 1,515 to 6,399 s each on 8 vCPUs (AMD EPYC, Intel Xeon).", "HSE06 single point, with a search for lower states, in our DFT code (72 atoms): 375 s on 8 vCPUs (Intel Xeon).", "DD-RSH-CAM single point, with a search for lower states, in our DFT code (72 atoms): 533 s on 8 vCPUs (Intel Xeon).", "HSE06 single point of a reference in our DFT code, 2 runs (2 atoms): 24 to 41 s each on 8 vCPUs (AMD EPYC).", "r²SCAN single point, with a search for lower states, in our DFT code, 4 runs (72 atoms): 59 to 142 s each on 8 vCPUs (AMD EPYC, Intel Xeon).", "r²SCAN single point of a reference in our DFT code, 2 runs (2 atoms): 4 to 8 s each on 8 vCPUs (AMD EPYC)."]}